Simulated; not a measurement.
{"formula": "NaNb2WO8", "space_group": "P-1", "property": "refractive index and optical absorption", "method": {"name": "r²SCAN+U by independent particles, moved to HSE06's gap, without excitons, local fields, phonons or spin–orbit coupling", "program": "dft", "known_error": "We have no test on magnets, and in our tests on 54 other crystals with direct gaps over 1.2 eV, it missed the refractive index measured below the gap by 3% on average."}, "notes": ["In a magnet one shift for all transitions is crude, and those within an ion's own shell, which colour many such crystals, are missing. If p, d or f levels of W form a band edge, spin–orbit coupling mixes them, which can brighten a weak or forbidden transition, though not one that parity forbids, and can shrink the spread between polarisations.", "Spin–orbit coupling, which is left out, may change the gap and this spectrum.", "The onsets share the error of HSE06's gap. In our one test on a magnet of a 4d or 5d metal HSE06's gap was about 2 eV wider than the measured one, and in 44 magnetic insulators of 3d metals it missed by 0.7 eV on average.", "The remaining notes are on the crystal's structure and ground state.", "The crystal's structure is within 0.1 Å of space group C2/m.", "The gap in r²SCAN+U may be too narrow, but a U on Mo or W can also open a gap in a crystal that is really a metal.", "The magnetic orders were compared without spin–orbit coupling, which is strong on W, and can change which is lowest.", "r²SCAN+U can choose the wrong magnetic order, or give one to a crystal that really has none.", "A U can give moments to a compound with one d electron that really has none, as it does the metal SrVO₃, and VO₂, whose ions really pair.", "With a U, an order of the d orbitals can distort a crystal far more than it really does."], "caution": "Some of these results are doubtful; see the notes after them.", "values": {"refractive_index_at_long_wavelengths": 2.57, "electronic_permittivity": 6.62, "refractive_index_at_589_nm": 2.29, "refractive_index_at_589_nm_by_polarisation": {"at 30° from a": 2.11, "at 26° from b": 2.22, "at 17° from c": 2.64}, "birefringence_at_long_wavelengths": 0.646, "birefringence_at_589_nm": 0.524, "abbe_number": null, "onset_of_direct_absorption_at_1_per_μm_eV": 1.26, "onset_above_band_gap_eV": 0.38, "onset_of_direct_absorption_at_10_per_μm_eV": 1.65, "direct_absorption_at_589_nm_per_μm": 11, "efficiency_of_an_ideal_solar_cell_0.5_μm_thick_by_direct_absorption_percent": 20.3}, "structure": {"cell": {"a": 4.764, "b": 4.769, "c": 6.291, "alpha": 90.47, "beta": 90.52, "gamma": 91.74}, "sites": [["Na", "1a", 0, 0, 0], ["Nb", "2i", 0.4853, 0.5292, 0.7573], ["W", "1b", 0, 0, 0.5], ["O", "2i", 0.2061, 0.2055, 0.7096], ["O", "2i", 0.2143, 0.2082, 0.2807], ["O", "2i", 0.298, 0.6978, 0.5025], ["O", "2i", 0.3223, 0.6809, 0.0015]], "relaxed_in": "r²SCAN+U (U = 3 eV on W)", "starting_structure": "a calculated one from the Alexandria database"}, "ground_state": {"method": "r²SCAN+U", "program": "dft", "energy_above_hull_meV_per_atom": 59, "magnetic_order": "antiferromagnetic"}, "notes_on_the_results": {"notes": ["Every transition is moved down by 0.14 eV, which makes the least direct gap 1.12 eV, as in HSE06. The band gap in HSE06 is 0.88 eV, and without phonons nothing is absorbed between the two.", "The transition across r²SCAN+U's least direct gap is forbidden or nearly so: its Kane energy 2|p|²/m is under 0.01 eV. The first transition at that point whose mean Kane energy is 1 eV or more lies 3.01 eV higher.", "Some polarisation reaches 1 per μm at 1.24 eV, and at 1.37 eV all of them do, a spread of 0.12 eV. The first polarisation lies at 48° from a and the last at 24° from c, 79° apart.", "Up to 8 eV, the mean ε₂, smoothed by 0.1 eV, has peaks of 3.4 at 1.8 eV and 7.4 at 5.2 eV.", "Light of 589 nm lies above the direct gap, so the index there is the real part of a complex one, which we haven't tested and which can change fast with the wavelength. The mean index rises by 0.0320 from 656 to 486 nm, for an Abbe number of 40.3, which doesn't count, since the crystal absorbs at or near those wavelengths.", "Sunlight (AM1.5G) offers 52.1 mA/cm² above the band gap of 0.88 eV, of which a film 500 nm thick on a mirror, with no reflection at its front, absorbs 37.6 by direct transitions. With only the radiative loss of a perfect absorber with that gap, a film's efficiency would be 20.3%.", "HSE06 can hold up moments and open a false gap in a compound of a 4d or 5d metal that is really a metal, as many ruthenates and molybdates are.", "The remaining notes are on the crystal's structure and ground state.", "The crystal's relaxation began in space group C2/m with 12 atoms in the primitive cell, and didn't keep that symmetry."]}, "run_times": {"this_property": ["HSE06 single point with band energies, 2 runs (24 atoms, 30 k-points, bands at 8 k-points, spin-polarised): 1.7 to 1.8 min each on 16 vCPUs (Intel Xeon).", "PBEsol+U single point, 2 runs (24 atoms, 12 k-points, spin-polarised): 13 to 18 s each on 4 vCPUs (Intel Xeon).", "PBEsol+U search for the lowest filling of the orbitals (24 atoms, 12 k-points, spin-polarised, light settings): 85 s on 4 vCPUs (Intel Xeon).", "r²SCAN+U single point with independent-particle optics (24 atoms, 384 k-points, 96-point k-mesh for the optics, 192 bands, k·p interpolation between the k-points, spin-polarised): 4.8 min on 16 vCPUs (Intel Xeon).", "r²SCAN+U single point with independent-particle optics (24 atoms, 384 k-points, 1 k-point for the optics, 61 empty bands, spin-polarised): 3.4 min on 16 vCPUs (Intel Xeon).", "Together these used 3.2 vCPU-hours."]}}